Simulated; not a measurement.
{"formula": "V2CoIr", "space_group": "P4/mmm", "property": "altermagnetism and spin splitting", "method": {"name": "r²SCAN", "program": "dft", "known_error": "Its classing of a given order agreed with a second analysis for all 137 antiferromagnets in our tests, so it is as sure as the calculated order and structure."}, "notes": ["In the calculated order, spins are opposed in all of the Co–Co pairs at 3.56 Å and in none at 3.78 Å. The real crystal's pattern can be another.", "The values leave out spin–orbit coupling.", "The remaining notes are on the crystal's structure and ground state.", "r²SCAN puts the magnetic metals Cr, Fe and Co too low in energy beside many of their compounds, so one that has been made can seem unstable, most of all where that element is among its competing phases.", "r²SCAN can give a metal moments that are too large, or that the real one lacks, and can choose the wrong order."], "values": {"is_altermagnet": false, "largest_spin_moment_within_a_sphere_μB": 1.05}, "structure": {"cell": {"a": 3.775, "c": 3.563}, "sites": [["V", "2e", 0, 0.5, 0.5], ["Co", "1a", 0, 0, 0], ["Ir", "1c", 0.5, 0.5, 0]], "relaxed_in": "r²SCAN", "starting_structure": "a calculated one from the Alexandria database"}, "ground_state": {"method": "r²SCAN", "program": "dft", "energy_above_hull_meV_per_atom": 119, "magnetic_order": "antiferromagnetic"}, "notes_on_the_results": {"notes": ["It isn't an altermagnet, since a translation takes one spin's atoms to the other's, which makes the two spins' bands the same at every k-point. None of the orders that were searched is one."]}}